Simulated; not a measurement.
{"formula": "Ba2Mg3F10", "space_group": "C2/m", "property": "vacancy", "of": {"defect": "F vacancy", "site": ["F", "4i", 0.2634, 0, 0.7195], "charge": 0}, "method": {"name": "r²SCAN supercell, relaxed in a fixed cell", "program": "dft", "known_error": "In 25 pure metals the vacancy's energy was 0.3 eV from the measured one on average and up to 1.1 eV off, and five vacancies other than O's in compounds with a gap were 0.2 to 1.1 eV too low; no alloy or metallic compound was checked, and of magnetic compounds only two oxides, whose O vacancies were 0.3 and 0.9 eV too high."}, "notes": ["It is in a supercell of 120 atoms that repeats every 10.0 Å.", "In the compound the chemical potential of F is at most its element's, and wherever it is lower, the vacancy costs less by as much.", "Only the neutral defect was calculated, though in a crystal with a gap a charged one may cost less.", "An element's sites are numbered in the order in which the structure lists them.", "The remaining notes are on the crystal's structure and ground state.", "The gap of a halide in r²SCAN is typically 25 to 35% too narrow, by our tests."], "structure": {"cell": {"a": 18.487, "b": 5.931, "c": 7.783, "beta": 112}, "sites": [["Ba", "4i", 0.1143, 0, 0.7203], ["Ba", "4i", 0.2172, 0, 0.3154], ["Mg", "4g", 0, 0.2465, 0], ["Mg", "4i", 0.3227, 0, 0.984], ["Mg", "4i", 0.4262, 0, 0.5456], ["F", "4e", 0.25, 0.25, 0], ["F", "4h", 0, 0.2805, 0.5], ["F", "4i", 0.0168, 0, 0.1801], ["F", "4i", 0.2634, 0, 0.7195], ["F", "4i", 0.3664, 0, 0.2566], ["F", "4i", 0.4781, 0, 0.8179], ["F", "8j", 0.1107, 0.2473, 0.0263], ["F", "8j", 0.148, 0.262, 0.4736]], "relaxed_in": "r²SCAN", "starting_structure": "a calculated one from the Materials Project"}, "values": {"formation_energy_with_its_atom_put_in_its_element_eV": 6.9, "the_same_with_no_atom_moved_eV": 6.92, "element_as": "F₂ molecules", "change_of_net_moment_muB": 1.0}, "ground_state": {"method": "r²SCAN", "program": "dft", "energy_above_hull_meV_per_atom": 0, "magnetic_order": "none"}, "notes_on_the_results": {"notes": ["Of the sites that DFT relaxed, the cheapest is F4.", "Relaxing moves the nearest atom, Mg, by 0.01 Å inwards.", "The crystal's gap in r²SCAN is 8.20 eV, and the vacancy leaves 1.0 electrons in it, about 5.9 eV above the valence band, and 1.0 empty states in it, about 7.5 eV above the valence band.", "A learned potential (PET-OMat) gave DFT its first guesses, and found no other low minimum by pushing the atoms around this vacancy. Also relaxed: F8, 0.05 eV higher (its largest move is F's 0.07 Å and its highest filled level lies about 5.9 eV above the valence band); F1, 0.12 eV higher (its largest move is F's 0.08 Å and its highest filled level lies about 5.3 eV above the valence band); F5, 0.13 eV higher (its largest move is Mg's 0.08 Å and its highest filled level lies about 5.7 eV above the valence band); F3, 0.19 eV higher; F7, 0.24 eV higher; F2, 0.24 eV higher; F6, 0.38 eV higher."]}, "run_times": {"this_property": ["The learned potential PET-OMat, relaxations of a supercell with a vacancy (119 atoms, 8 defect positions): 98 s on 16 vCPUs (Intel Xeon).", "r²SCAN relaxation in a fixed cell, 17 runs (8 k-points): from 44 s (119 atoms, 8 steps) to 2.8 min (119 atoms, spin-polarised, 6 steps) on 16 vCPUs, summing to 34 min.", "r²SCAN single point, 29 runs: from 15 s (30 atoms, 48 k-points) to 3.7 min (119 atoms, 8 k-points, spin-polarised) on 16 vCPUs, summing to 58 min.", "r²SCAN single point (30 atoms, 32 k-points): 34 s on 4 vCPUs (Intel Xeon).", "Together these used 25 vCPU-hours.", "Its runs, timed or not, include those on the perfect crystal, but not any shared ones behind its element's energy."]}}